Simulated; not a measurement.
{"property": "energy of a planar fault", "host": "RuAl", "host_structure": "B2", "fault": "antiphase boundary on (1 1 0), with a shift of 1/2[1 -1 1]", "condition": "+2% of biaxial strain", "series": ["The antiphase boundary on (1 1 0), with a shift of 1/2[1 -1 1] in B2 RuAl, by biaxial strain"], "definition": "The energy is the excess over the perfect crystal, for each unit of the fault's area. As it relaxed, its two sides moved 0.6 Å sideways from the ideal structure's. The strain lies in the fault's plane, and the crystal is free along the normal.", "method": "r²SCAN, with plane waves and PAW, in a periodic cell of 22 atoms with no vacuum, and one fault in its 23 Å. Its structure was searched for in the unstrained neutral crystal. The learned potential PET-MAD relaxed 4 shaken starts, and 4 in cells doubled in the plane. r²SCAN relaxed the ideal structure, the potential's lowest and a shake of the best, with the atoms and the cell's third vector free. No atom was added or removed. The best was then shaken and relaxed again with the biaxial strain, so a quite different form that this favours would be missed. The plane waves faded out smoothly about a cutoff of 450 eV, with Gaussian smearing of 0.2 eV, and energies are taken to zero width. It was relaxed on 13×10×2 (generalised) k-points, and its energy is on 27×19×4 (generalised). The DFT code's search for lower electronic states ran on each final structure, and included magnetic ones. PBEsol, RPBE and LDA repeated it as single points on r²SCAN's structures, at 360, 360 and 360 eV. The structures were scaled by 0.998 for PBEsol, 1.013 for RPBE and 0.990 for LDA, which brings the pure host to that functional's own volume. There is no spin–orbit coupling, and no vibration or temperature. Neighbours are listed out to 3.15 Å, or to 1.22 times the nearest one's distance if that is more.", "known_errors": "This method missed its check against measurements. On 15 faults in eight ordered metals the median error was 41% (57 mJ/m²), 13 were too high, seven of them twofold or more, and only 52 of 75 pairs were in the right order. Cells half as long again moved 14 faults' energies by 1.2 mJ/m² (0.5%) on average, and at most by 9 (2.5%). A search with about three times the starts changed none of 19 boundaries drawn at random. A metal's expansion is an estimate, corrected by the finer mesh's stress and a guessed stiffness, and can differ by 0.05 Å from its relaxed structure's. The effect of strain or of carriers hasn't been checked against measurements.", "fault_energy_mJ_per_m2": {"r2SCAN": 656, "PBEsol": 626, "RPBE": 589, "LDA": 654}, "agreement": "The methods agree on the sign. They span 67, or 11% of their mean size.", "at_the_fault_r2SCAN": {"energy_for_each_cell_of_the_plane_meV": 535.9, "area_of_that_cell_ang2": 13.09, "on_the_coarser_mesh_mJ_per_m2": 657, "expansion_along_the_normal_ang": 0.17, "nearest_inequivalent_atoms": [{"element": "Ru", "height_ang": -5.21, "neighbours_ang": "2 Al at 2.568, 2 Al at 2.574, 2 Al at 2.632, 2 Al at 2.638, 2 Ru at 2.989, 1 Ru at 2.996, 1 Ru at 3.012, 2 Ru at 3.043", "bader_charge_e": -2.11}, {"element": "Al", "height_ang": -5.21, "neighbours_ang": "2 Ru at 2.579, 2 Ru at 2.584, 2 Ru at 2.632, 2 Ru at 2.638, 1 Al at 2.973, 3 Al at 2.992, 2 Al at 3.043", "bader_charge_e": 2.07}, {"element": "Al", "height_ang": -3.15, "neighbours_ang": "2 Ru at 2.568, 4 Ru at 2.635, 2 Ru at 2.659, 1 Al at 2.924, 1 Al at 2.973, 1 Al at 2.991, 1 Al at 3.002, 2 Al at 3.043", "bader_charge_e": 2.04}, {"element": "Ru", "height_ang": -3.12, "neighbours_ang": "2 Al at 2.524, 2 Al at 2.584, 4 Al at 2.635, 1 Ru at 2.990, 1 Ru at 3.012, 1 Ru at 3.025, 2 Ru at 3.043, 1 Ru at 3.068", "bader_charge_e": -2.2}, {"element": "Al", "height_ang": -1.11, "neighbours_ang": "2 Ru at 2.524, 2 Ru at 2.621, 2 Ru at 2.658, 1 Ru at 2.726, 2 Al at 2.861, 1 Al at 2.924, 1 Al at 3.002, 2 Al at 3.043", "bader_charge_e": 1.96}, {"element": "Ru", "height_ang": -0.96, "neighbours_ang": "2 Al at 2.621, 2 Ru at 2.638, 4 Al at 2.659, 1 Al at 2.726, 1 Ru at 3.025, 2 Ru at 3.043, 1 Ru at 3.068", "bader_charge_e": -1.76}, {"element": "Ru", "height_ang": 1.11, "neighbours_ang": "2 Al at 2.621, 2 Ru at 2.638, 4 Al at 2.659, 1 Al at 2.726, 1 Ru at 3.025, 2 Ru at 3.043, 1 Ru at 3.068", "bader_charge_e": -1.76}, {"element": "Al", "height_ang": 1.25, "neighbours_ang": "2 Ru at 2.524, 2 Ru at 2.621, 2 Ru at 2.658, 1 Ru at 2.726, 2 Al at 2.861, 1 Al at 2.924, 1 Al at 3.002, 2 Al at 3.043", "bader_charge_e": 1.96}, {"element": "Ru", "height_ang": 3.27, "neighbours_ang": "2 Al at 2.524, 2 Al at 2.584, 4 Al at 2.635, 1 Ru at 2.990, 1 Ru at 3.012, 1 Ru at 3.025, 2 Ru at 3.043, 1 Ru at 3.068", "bader_charge_e": -2.2}, {"element": "Al", "height_ang": 3.29, "neighbours_ang": "2 Ru at 2.568, 4 Ru at 2.635, 2 Ru at 2.659, 1 Al at 2.924, 1 Al at 2.973, 1 Al at 2.991, 1 Al at 3.002, 2 Al at 3.043", "bader_charge_e": 2.04}]}, "perfect_crystal_r2SCAN": {"space_group": "Pm-3m (221)", "unstrained_cell_to_which_the_indices_refer": {"a_ang": 2.983, "b_ang": 2.983, "c_ang": 2.983, "alpha": 90.0, "beta": 90.0, "gamma": 90.0}, "bulk_modulus_at_fixed_shape_and_sites_GPa": 220, "stress_xx_yy_zz_GPa_tension_positive": [7.1, 8.4, 0.0], "atoms": [{"element": "Ru", "neighbours_ang": "4 Al at 2.577, 4 Al at 2.635, 4 Ru at 2.993, 2 Ru at 3.043", "bader_charge_e": -2.07}, {"element": "Al", "neighbours_ang": "4 Ru at 2.577, 4 Ru at 2.635, 4 Al at 2.993, 2 Al at 3.043", "bader_charge_e": 2.07}]}, "structure_r2SCAN": {"space_group": "C2/m (12)", "cell_ang": [[3.043, 0.0, 0.0], [0.0, 4.303, 0.0], [-1.521, 0.63, 23.046]], "atoms_ang": ["Ru 0.009 1.815 0.941", "Al 1.531 -0.335 0.938", "Ru 0.009 -0.334 3.018", "Al 1.531 1.819 3.021", "Ru 0.009 1.824 5.097", "Al 1.531 -0.332 5.100", "Ru 0.009 -0.343 7.189", "Al 1.531 1.808 7.165", "Ru 0.009 1.839 9.346", "Al 1.531 -0.290 9.202", "Ru 1.531 2.427 11.419", "Al 0.009 0.253 11.563", "Ru 1.531 0.307 13.575", "Al 0.009 2.459 13.599", "Ru 1.531 2.443 15.668", "Al 0.009 0.295 15.664", "Ru 1.531 0.297 17.747", "Al 0.009 2.448 17.743", "Ru 1.531 2.451 19.824", "Al 0.009 0.298 19.826", "Ru 1.531 0.297 21.905", "Al 0.009 2.448 21.905"]}, "run_times": ["r²SCAN relaxation of the perfect crystal, in the DFT code (2 atoms): 15 s on 8 vCPUs (AMD EPYC).", "a search of a boundary's structures on the learned potential PET-MAD (22 atoms): 35 s on 16 vCPUs (Intel Xeon).", "r²SCAN relaxation of a fault, with single points of it and of the perfect crystal, in the DFT code (22 atoms): 581 s on 16 vCPUs (AMD EPYC).", "r²SCAN relaxation of a fault under its strain or carriers, with single points of it and of the perfect crystal, in the DFT code (22 atoms): 628 s on 16 vCPUs (AMD EPYC).", "PBEsol search for the perfect crystal's volume, in the DFT code (2 atoms): 6 s on 8 vCPUs (AMD EPYC).", "PBEsol single points on r²SCAN's structures, in the DFT code (22 atoms): 232 s on 16 vCPUs (Intel Xeon).", "RPBE search for the perfect crystal's volume, in the DFT code (2 atoms): 9 s on 8 vCPUs (AMD EPYC).", "RPBE single points on r²SCAN's structures, in the DFT code (22 atoms): 383 s on 16 vCPUs (Intel Xeon).", "LDA search for the perfect crystal's volume, in the DFT code (2 atoms): 6 s on 8 vCPUs (AMD EPYC).", "LDA single points on r²SCAN's structures, in the DFT code (22 atoms): 177 s on 16 vCPUs (AMD EPYC)."]}